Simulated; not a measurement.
{"material": "amorphous Ta₀.₆Mg₀.₄O₁.₉ on 4H-SiC", "family": "amorphous insulators on GaN and silicon carbide", "design": {"channel": "4H-SiC", "host": "Ta", "guest": "Mg", "share": 0.4, "nitrogen": 0}, "what": "one cell of amorphous Ta₀.₆Mg₀.₄O₁.₉", "formula": "Mg15Ta22O70", "method": "Quenched from the melt with the learned potential PET-MAD, which also gave the vibrations, and relaxed with its cell in r²SCAN (our DFT code). The gap with vibrations is from one snapshot, so its difference from the gap at rest is noisy. A gap is at Γ. It passes over one filled level for every 20 anions, and up to as many empty ones that are spread over fewer than ten atoms. The optical permittivity is from r²SCAN in VASP.", "check_against_measurements": {"summary": "Barriers for holes were compared with 18 photoemission values from three groups, mostly of simple oxides on GaN. A change of insulator within one group's values was 0.63 eV off, against 1.03 eV for predicting no change, but among the metal oxides alone it was hardly better than predicting no change. Barriers for electrons failed the same check (1.6 eV off, no better than no change), and oxynitrides, the interface's own dipole and the other properties are unchecked.", "properties": {"barrier for holes": {"bar": "missed, with an error in a change of 0.63 eV, where 0.5 was allowed and predicting no change gives 1.03", "least_change_taken_as_resolved": "0.65 eV"}}, "failed": {"barrier for electrons": "an error in a change of 1.63 eV, against a bar of 0.50 and 1.60 for predicting no change"}}, "known_limit": "Against 12 measured cases on GaN and SiC, ten of this method's conduction edges were within about 0.8 eV, as often high as low. MgO's was about 3 eV too low, and that of an oxide of Al and Ti 1.5 eV too high. So a change in the barrier for electrons between insulators was no better than predicting none.", "caveats": ["By our own rule, a cell is partly crystallised if its cations' strongest Bragg peak is over half a perfect crystal's. Glassy ones have 0.15 to 0.4 of it, and some lie between.", "The hybrid's gaps of these glasses can miss those of real films by about 2 eV either way. Silica's is 9.9 eV against a measured 8.9 (Afanas'ev and Stesmans, 2000), and MgO's barriers on GaN are 2.3 eV for holes and 0.1 for electrons, against a measured 1.2 and 2.8 (Supardan and colleagues, 2019)."], "quench_ps": 14.7, "partly_crystallised": false, "density_g_cm3": 6.472, "optical_permittivity_zz": 3.777, "gap_ev": {"r2scan": 4.122, "hse06": 5.198, "dielectric_dependent_pbe0": 6.107, "dielectric_dependent_pbe0_with_vibrations": 6.171}, "cations": {"Mg": {"anions_around": 4.867, "median_bond_angstrom": 2.049}, "Ta": {"anions_around": 5.773, "median_bond_angstrom": 1.964}}, "largest_force_left_ev_angstrom": 0.043, "structure_from_learned_potential": {"lattice_angstrom": [[11.24, 0.0, 0.0], [0.0, 11.24, 0.0], [0.0, 0.0, 11.24]], "sites_fractional": [["Ta", 0.2195, 0.751, 0.8889], ["Mg", 0.5432, 0.0767, 0.4408], ["Ta", 0.8984, 0.0581, 0.7964], ["O", 0.0111, 0.3539, 0.3088], ["Mg", 0.894, 0.7151, 0.6307], ["O", 0.7453, 0.0288, 0.8898], ["Mg", 0.4867, 0.1062, 0.0735], ["O", 0.2858, 0.8003, 0.0329], ["O", 0.9748, 0.725, 0.2132], ["O", 0.1846, 0.8868, 0.8106], ["O", 0.7398, 0.3622, 0.6102], ["Ta", 0.6602, 0.8431, 0.1433], ["O", 0.6025, 0.8558, 0.7273], ["O", 0.5945, 0.7389, 0.0279], ["O", 0.2481, 0.086, 0.9677], ["O", 0.5646, 0.2044, 0.3156], ["O", 0.7728, 0.7674, 0.5079], ["O", 0.0223, 0.4423, 0.0826], ["Mg", 0.6481, 0.3101, 0.9118], ["Ta", 0.8978, 0.3883, 0.7136], ["Mg", 0.397, 0.5403, 0.5196], ["Mg", 0.4494, 0.8473, 0.9879], ["O", 0.6294, 0.6143, 0.7904], ["O", 0.0706, 0.7383, 0.9847], ["Ta", 0.9074, 0.7782, 0.9523], ["O", 0.3941, 0.7425, 0.8391], ["O", 0.0203, 0.7383, 0.4722], ["Mg", 0.724, 0.1888, 0.6176], ["Ta", 0.0646, 0.267, 0.4437], ["O", 0.3868, 0.5634, 0.1234], ["O", 0.5754, 0.89, 0.435], ["Ta", 0.6086, 0.0387, 0.7806], ["O", 0.7769, 0.4119, 0.1226], ["O", 0.5238, 0.9366, 0.1218], ["O", 0.3057, 0.0725, 0.6964], ["O", 0.1792, 0.5106, 0.2555], ["Ta", 0.6875, 0.297, 0.2045], ["O", 0.2097, 0.8625, 0.5825], ["Ta", 0.4227, 0.4109, 0.0336], ["Ta", 0.5215, 0.7138, 0.7305], ["O", 0.9495, 0.3509, 0.5302], ["O", 0.4015, 0.2034, 0.4699], ["O", 0.8183, 0.3919, 0.8622], ["O", 0.3118, 0.2909, 0.7448], ["Ta", 0.8325, 0.0664, 0.3324], ["Ta", 0.4027, 0.2733, 0.2947], ["O", 0.9711, 0.9476, 0.923], ["O", 0.7483, 0.349, 0.3604], ["O", 0.7961, 0.8756, 0.0495], ["O", 0.2914, 0.4478, 0.9246], ["Ta", 0.2331, 0.4542, 0.7699], ["O", 0.8346, 0.6407, 0.0199], ["O", 0.521, 0.3635, 0.1831], ["O", 0.8864, 0.2121, 0.7148], ["O", 0.3035, 0.344, 0.155], ["O", 0.6206, 0.2049, 0.7801], ["O", 0.9819, 0.9515, 0.6704], ["O", 0.1747, 0.6149, 0.7992], ["O", 0.4839, 0.0139, 0.8945], ["O", 0.7311, 0.0904, 0.4599], ["Mg", 0.9086, 0.332, 0.0073], ["O", 0.1875, 0.9345, 0.3569], ["O", 0.4413, 0.254, 0.9727], ["Mg", 0.2039, 0.0699, 0.2472], ["Ta", 0.6001, 0.7251, 0.4219], ["Ta", 0.7868, 0.4613, 0.4764], ["O", 0.8754, 0.7552, 0.7972], ["O", 0.3852, 0.4455, 0.3691], ["O", 0.7226, 0.9925, 0.2199], ["O", 0.0982, 0.9794, 0.1273], ["O", 0.6542, 0.1987, 0.062], ["O", 0.3712, 0.1278, 0.2145], ["Mg", 0.6757, 0.5934, 0.9586], ["Ta", 0.3251, 0.592, 0.275], ["Ta", 0.1283, 0.3625, 0.1863], ["Ta", 0.1442, 0.9912, 0.6764], ["O", 0.3556, 0.5168, 0.681], ["O", 0.4995, 0.6862, 0.5659], ["O", 0.1939, 0.3435, 0.5476], ["O", 0.2826, 0.6524, 0.4551], ["O", 0.0801, 0.1008, 0.8044], ["O", 0.0621, 0.4048, 0.756], ["O", 0.897, 0.9125, 0.3501], ["O", 0.7713, 0.021, 0.6829], ["O", 0.1442, 0.1254, 0.5525], ["Ta", 0.1822, 0.7896, 0.4324], ["Mg", 0.7866, 0.075, 0.056], ["Mg", 0.3569, 0.1507, 0.8547], ["Ta", 0.8918, 0.7424, 0.3538], ["O", 0.0939, 0.2165, 0.0992], ["O", 0.7151, 0.7452, 0.2786], ["O", 0.6535, 0.5574, 0.4626], ["O", 0.8703, 0.5684, 0.3574], ["O", 0.8295, 0.1854, 0.2073], ["O", 0.5632, 0.0592, 0.616], ["Mg", 0.9011, 0.5485, 0.1614], ["Mg", 0.6974, 0.926, 0.5616], ["O", 0.5682, 0.4573, 0.9657], ["O", 0.4816, 0.6793, 0.3194], ["Mg", 0.1334, 0.8086, 0.143], ["O", 0.2314, 0.7353, 0.2637], ["Ta", 0.0887, 0.0807, 0.9935], ["Ta", 0.2895, 0.2119, 0.5951], ["O", 0.9187, 0.1616, 0.9575], ["O", 0.2053, 0.2421, 0.3279], ["O", 0.9787, 0.1309, 0.3943], ["O", 0.8745, 0.5403, 0.626]]}, "structure_after_r2scan": {"lattice_angstrom": [[11.005, -0.127, 0.141], [-0.127, 11.103, -0.005], [0.141, -0.005, 11.479]], "sites_fractional": [["Ta", 0.2089, 0.749, 0.8857], ["Mg", 0.5417, 0.0759, 0.4455], ["Ta", 0.9002, 0.0548, 0.7962], ["O", 0.0113, 0.3589, 0.3079], ["Mg", 0.7893, 0.6872, 0.6743], ["O", 0.7433, 0.0217, 0.8898], ["Mg", 0.4747, 0.1002, 0.0697], ["O", 0.279, 0.7872, 0.0271], ["O", 0.9787, 0.7026, 0.2085], ["O", 0.1868, 0.8901, 0.8074], ["O", 0.7417, 0.3487, 0.6068], ["Ta", 0.6264, 0.8223, 0.1621], ["O", 0.5792, 0.8461, 0.7156], ["O", 0.5908, 0.7341, 0.0256], ["O", 0.2523, 0.0927, 0.9708], ["O", 0.5683, 0.2048, 0.3182], ["O", 0.7589, 0.7628, 0.5145], ["O", 0.0307, 0.4355, 0.0732], ["Mg", 0.6327, 0.2991, 0.9155], ["Ta", 0.8978, 0.3868, 0.7128], ["Mg", 0.3689, 0.53, 0.5218], ["Mg", 0.4469, 0.8386, 0.9804], ["O", 0.6381, 0.6177, 0.7697], ["O", 0.0562, 0.738, 0.9783], ["Ta", 0.8878, 0.7865, 0.9619], ["O", 0.3887, 0.7394, 0.8391], ["O", 0.0484, 0.7579, 0.445], ["Mg", 0.7203, 0.1767, 0.622], ["Ta", 0.0593, 0.2596, 0.4351], ["O", 0.4, 0.5669, 0.1208], ["O", 0.565, 0.8842, 0.4432], ["Ta", 0.6044, 0.0239, 0.7803], ["O", 0.7873, 0.4032, 0.1213], ["O", 0.5077, 0.9292, 0.12], ["O", 0.3136, 0.0896, 0.6959], ["O", 0.1846, 0.5247, 0.2428], ["Ta", 0.6891, 0.2884, 0.2017], ["O", 0.2268, 0.8821, 0.5787], ["Ta", 0.419, 0.4161, 0.0297], ["Ta", 0.5009, 0.6903, 0.7197], ["O", 0.9643, 0.3493, 0.5378], ["O", 0.4099, 0.2178, 0.4729], ["O", 0.8138, 0.3917, 0.858], ["O", 0.3329, 0.3014, 0.7539], ["Ta", 0.8184, 0.0479, 0.329], ["Ta", 0.4075, 0.2797, 0.295], ["O", 0.968, 0.9502, 0.9281], ["O", 0.759, 0.3431, 0.3538], ["O", 0.7834, 0.8727, 0.0733], ["O", 0.2927, 0.4508, 0.9211], ["Ta", 0.2387, 0.4555, 0.7629], ["O", 0.8285, 0.6334, 0.0144], ["O", 0.5275, 0.3624, 0.1792], ["O", 0.8825, 0.2071, 0.7214], ["O", 0.305, 0.347, 0.155], ["O", 0.6124, 0.1932, 0.7851], ["O", 0.9889, 0.9648, 0.6696], ["O", 0.1722, 0.6129, 0.7931], ["O", 0.478, 0.0049, 0.8972], ["O", 0.7321, 0.0812, 0.4654], ["Mg", 0.9046, 0.3369, 0.995], ["O", 0.2107, 0.9634, 0.3571], ["O", 0.4475, 0.2546, 0.9752], ["Mg", 0.1986, 0.0789, 0.2328], ["Ta", 0.6064, 0.7235, 0.4216], ["Ta", 0.7843, 0.4511, 0.4745], ["O", 0.8381, 0.7726, 0.8138], ["O", 0.3907, 0.4605, 0.3584], ["O", 0.6906, 0.9688, 0.251], ["O", 0.0979, 0.969, 0.1217], ["O", 0.6526, 0.189, 0.0642], ["O", 0.3712, 0.137, 0.2141], ["Mg", 0.6721, 0.5985, 0.9417], ["Ta", 0.3333, 0.6053, 0.2689], ["Ta", 0.1287, 0.3675, 0.1852], ["Ta", 0.1555, 0.9978, 0.6819], ["O", 0.3777, 0.5478, 0.6963], ["O", 0.5017, 0.675, 0.5543], ["O", 0.2436, 0.3959, 0.5818], ["O", 0.3051, 0.6677, 0.4399], ["O", 0.0856, 0.1037, 0.8121], ["O", 0.066, 0.3997, 0.7596], ["O", 0.9049, 0.9068, 0.3385], ["O", 0.7698, 0.0081, 0.6867], ["O", 0.147, 0.1582, 0.564], ["Ta", 0.2072, 0.8148, 0.4246], ["Mg", 0.7835, 0.0645, 0.0516], ["Mg", 0.3658, 0.1561, 0.854], ["Ta", 0.9051, 0.7326, 0.3516], ["O", 0.1029, 0.2037, 0.1245], ["O", 0.7353, 0.7323, 0.2874], ["O", 0.6512, 0.5446, 0.4519], ["O", 0.8911, 0.5656, 0.3927], ["O", 0.8232, 0.1625, 0.2044], ["O", 0.5627, 0.0589, 0.6183], ["Mg", 0.9044, 0.5475, 0.1406], ["Mg", 0.686, 0.9228, 0.5652], ["O", 0.5683, 0.4594, 0.9574], ["O", 0.5128, 0.7151, 0.2771], ["Mg", 0.132, 0.7961, 0.1362], ["O", 0.2453, 0.7548, 0.2583], ["Ta", 0.0884, 0.0807, 0.9979], ["Ta", 0.3003, 0.2331, 0.6], ["O", 0.9242, 0.1648, 0.9643], ["O", 0.2149, 0.2594, 0.3432], ["O", 0.9754, 0.1281, 0.3879], ["O", 0.8634, 0.5357, 0.6366]]}, "run_times": ["r²SCAN and HSE06 on the channel's crystal in our DFT code (8 atoms): 8 s on 16 vCPUs (Intel Xeon).", "melt, quench and vibrations of the glass with PET-MAD, 6 runs (107 atoms): 2,184 to 2,443 s each on 4 vCPUs (AMD EPYC).", "r²SCAN relaxation of the glass in our DFT code, 6 runs (107 atoms): 145 to 549 s each on 16 vCPUs (AMD EPYC, Intel Xeon).", "levels of the glass in our DFT code, once with HSE06 and twice with dielectric-dependent PBE0, 6 runs (107 atoms): 219 to 254 s each on 16 vCPUs (AMD EPYC).", "melt and quench of the insulator on the channel with PET-MAD, 10 runs (276 atoms): 1,076 to 2,020 s each on 16 vCPUs (AMD EPYC).", "r²SCAN relaxation of the stack in our DFT code, 10 runs (372 atoms): 236 to 366 s each on 16 vCPUs (AMD EPYC, Intel Xeon)."]}